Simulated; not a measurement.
{"formula": "InGaF4", "space_group": "C2/c", "property": "lattice thermal conductivity", "of": {"temperature_K": 600}, "method": {"name": "the phonons' Boltzmann equation with three-phonon, four-phonon and isotope scattering, and wave-like tunnelling between branches, on forces from r²SCAN", "program": "The DFT code, phono3py 4.13 and FourPhonon 1.3, with our own scripts for the force constants", "known_error": "In our tests near 300 K, some in PBEsol, crystals that were too anharmonic for this method or had imaginary modes came out at 0.3 to 4 times the measured value."}, "notes": ["The crystal is taken as perfectly ordered, and any mixing of its elements on one kind of site, as in a solid solution, would usually lower the conductivity, and greatly if their masses differ widely.", "An element's sites are numbered in the order in which the structure lists them.", "Wavevectors q are in the reciprocal axes of the conventional cell.", "The remaining notes are on the crystal's structure and ground state.", "The gap of a halide in r²SCAN is typically 25 to 35% too narrow, by our tests."], "caution": "Some of these results are doubtful; see the notes after them.", "structure": {"cell": {"a": 13.333, "b": 5.036, "c": 5.349, "beta": 108.03}, "sites": [["In", "4e", 0, 0.2327, 0.25], ["Ga", "4c", 0.25, 0.25, 0], ["F", "8f", 0.1131, 0.3744, 0.9171], ["F", "8f", 0.2107, 0.0458, 0.6795]], "relaxed_in": "r²SCAN", "starting_structure": "a calculated one from the Open Quantum Materials Database"}, "values": {"conductivity_W_per_m_K": null}, "ground_state": {"method": "r²SCAN", "program": "dft", "energy_above_hull_meV_per_atom": 0, "magnetic_order": "none"}, "notes_on_the_results": {"notes": ["The conductivity isn't settled, since at 600 K the calculated widths of its phonons are on average 25.4% of their frequencies, counting none as over 100%, and we trust this perturbation theory only up to 8%. Without four-phonon scattering, whose calculated rates are unsure once they are so high, the mean width would be 12.4%. The fitted force constants give no imaginary phonon.", "The solution itself came to 0.80 W/(m K), as a mean over directions. That and the figures below may be far off, and count as no values. In our tests, crystals that were too anharmonic mostly came out at 0.4 to 0.9 times their measured conductivities, but CuI at 4 times. The force constants were fitted to the forces in 118 randomly displaced supercells, with Born charges found by perturbation theory with r²SCAN.", "By direction, the solution came to 0.58 W/(m K) along a, 0.89 along b and 0.98 along c, and its principal values are 0.53, 0.89 and 0.98. The lowest lies 2° from the normal to b and c.", "The heat capacity is 2.80 MJ/(m³ K). In displacements as large as classical thermal motion's, the cubic forces are 29% of the harmonic ones. The strongest bonds set that figure, which says little of a loosely held atom. Over all the modes, most of which carry little heat, the phonons' widths are on average 25.4% of their frequencies, and would be 12.4% without four-phonon scattering. Four-phonon collisions make 37% of the scattering of those that carry the heat.", "Half of the heat is carried by phonons below 235 cm⁻¹, and nine tenths below 465, in a spectrum that reaches 596. Half is carried by free paths of over 0.32 nm, in modes that hold 13% of the heat capacity. Half is carried by phonons that are faster than 1.8 km/s, and half by those that live longer than 0.20 ps. These medians follow whichever modes still carry the heat, so more scattering can raise them.", "By frequency, in steps of 100 cm⁻¹ from zero, the shares of the heat are 28, 15, 21, 15, 15 and 6%. By branch, counted from the lowest at each wavevector, the first 6 carry 5, 6, 4, 3, 4 and 2%, and the other 30 together 77%.", "These are the 8 modes with the largest shares of the heat on this mesh of 594 wavevectors, each with its number of equivalent wavevectors, its frequency, speed and lifetime, and their joint share: branch 1 at q = (0, 0, 1/9), ×2, 12 cm⁻¹, 2.9 km/s, 3.3 ps, 1.5%; branch 3 at q = (1/3, 0, 0), ×2, 20 cm⁻¹, 2.0 km/s, 2.6 ps, 0.7%; branch 2 at q = (0, 1/11, 0), ×2, 15 cm⁻¹, 2.3 km/s, 3.1 ps, 0.7%; branch 21 at q = (1/3, 1/11, 0), ×4, 235 cm⁻¹, 7.3 km/s, 0.18 ps, 0.6%; branch 2 at q = (0, 1/11, 1/9), ×4, 19 cm⁻¹, 1.6 km/s, 2.3 ps, 0.5%; branch 2 at q = (0, 0, 1/9), ×2, 22 cm⁻¹, 2.7 km/s, 1.1 ps, 0.4%; branch 2 at q = (1/3, 1/11, −1/9), ×4, 25 cm⁻¹, 1.8 km/s, 1.4 ps, 0.4%; branch 21 at q = (1/3, 1/11, 1/9), ×4, 241 cm⁻¹, 4.9 km/s, 0.21 ps, 0.3%. The modes nearest Γ also stand for the longer waves that the mesh misses, so their shares, and those of the lowest frequencies, depend on the mesh. The four-phonon rates are sampled at random, so the lifetime and share of a mode that is scattered mostly that way can be far off.", "It would be 33% higher without four-phonon scattering, the same with one isotope of each element, and the same by relaxation times. Tunnelling between modes gives 66% of it, or 0.53 W/(m K), which is left out of the shares of the heat above. In grains of 100 nm, whose walls scatter every phonon, it is 0.80 W/(m K), or 100% as much. That includes 0.53 W/(m K) of tunnelling, which was calculated again with the walls' scattering added to the modes' widths. Of the heat in those grains, tunnelling aside, half is carried below 236 cm⁻¹ and nine tenths below 465, and the lowest three branches carry 14%. With tunnelling, the conductivity within such a grain is 0.58 W/(m K) along a, 0.89 along b and 0.98 along c. Tunnelling isn't calculated again for the mean values without four-phonon scattering and with one isotope of each element, but is held at 0.53 W/(m K).", "By the fitted force constants, the lowest optical mode at Γ is 8 cm⁻¹, moving the atoms mostly along c, with 56% of its kinetic energy on In, 26% on F (14% on F1 and 12% on F2) and 18% on Ga; and the lowest mode of the waves that double the cell, at q = (1/2, 1/2, 1/2), is 14 cm⁻¹, with 99% of its kinetic energy on In. Under 40 cm⁻¹ the fit can be off by tens of cm⁻¹, and can hide a weak instability. A mode can be low because its atoms are heavy, so these shares needn't show which atom is held most loosely.", "At 600 K its phonons are strongly damped. Heat then also shifts their frequencies, which is left out, and can change the value by a third or more.", "In its harmonic spectrum, by frozen waves, a mode at Γ or on the zone's boundary is too soft, beside the calculation's noise, to be sure of its frequency or that it's real."]}, "run_times": {"this_property": ["Drawing of randomly displaced supercells: 2 s on 4 vCPUs (Intel Xeon).", "r²SCAN single point, 34 runs: from 5 s (60 atoms, 6 k-points) to 16 s (60 atoms, 12 k-points) on 16 vCPUs (AMD EPYC), summing to 5.0 min.", "r²SCAN single point, 88 runs: from 8 s (48 atoms, 4 k-points) to 40 s (48 atoms, 2×2×2 k-mesh) on 4 vCPUs, summing to 29 min.", "r²SCAN DFPT permittivity and Born charges with their ground state (12 atoms, 100 k-points, further k-points of its own for the field's response): 25 s on 16 vCPUs (AMD EPYC).", "phono3py and FourPhonon, phonon Boltzmann transport with three-phonon scattering and randomly sampled four-phonon processes, after a fit of force constants to given forces (12 atoms, 594 three-phonon q-points): 4.8 min on 16 vCPUs (AMD EPYC).", "Together these used 4.6 vCPU-hours."]}}